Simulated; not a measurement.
{"material": "Mg on O-terminated diamond(111)", "family": "contacts to diamond", "design": {"semiconductor": "diamond", "face": "(111)", "contact": "Mg", "termination": "O"}, "name": "Mg on O-terminated diamond(111)", "semiconductor": "diamond", "semiconductor_face": "(111)", "contact": "Mg", "contact_structure": "hcp", "contact_space_group": "P6_3/mmc", "spin": "none, so any magnetic order is left out", "terminating_element": "O", "segregated_element": null, "method": "Periodic cells of alternating semiconductor and contact, each with two interfaces and its own orientation of the contact, which takes the strain. The learned potential PET-MAD chose each cell's endings and arrangement. Our DFT code then relaxed all but the semiconductor's middle in r²SCAN (PAW, 480 eV). A barrier joins r²SCAN's Fermi level to the bulk's HSE06 band edges through the electrostatic potential in that middle, with spin–orbit coupling in the valence edge. It and the interface energy are means of the cell's two interfaces. The interface energy is against the bulk semiconductor and the strained contact, whose strain energy is the learned potential's, at the chemical potentials given, which are in the middle of any range that is left free, and against the pure element for any added atoms. That with no reservoir has each cell at the potentials that favour it least, of those that the two crystals allow. A relaxation has settled once its forces are under 0.12 eV/Å and the next step promises under 0.03 eV, or once they are under 0.35 eV/Å and two steps have gained under 0.03 eV.", "check_against_measurements": {"summary": "This method failed its comparison with measurements on such contacts. Against published hole barriers of 38 contacts on bare or terminated diamond, it was 0.62 eV off (root mean square), and 0.31 eV too high on average. The difference between two contacts or terminations was 0.66 eV off, which ties with the 0.67 eV of predicting none. Compounds and interface energies are unchecked. That comparison came before terminated faces were made to keep their order, and a rerun of most of those cases was no better. The calculated gap is 5.30 eV, against a measured 5.47 (as quoted by Baumann and Nemanich, Journal of Applied Physics 83, 2072, 1998). So these values are this method's, and aren't known to be a real contact's.", "properties": {}}, "notes": ["with one cell, the barrier is that of the arrangement found, and another search could give a different one", "the interface energy includes the added atoms' binding, against their own gas or crystal, so it can be negative", "every interface is clean and at 0 K; the search lets the outer 3 to 4 Å of each crystal mix, which for a reactive metal can take up most or all of the contact, as that may be only 11 Å thick", "the search is short and can miss the lowest arrangement, and the barriers have no image lowering or band bending", "the k-mesh is shifted to leave out the zone's centre, so states at a band's very edge aren't sampled; a negative barrier means that the Fermi level lies in the band, and its size is rough", "VASP supplied the band edges' small steps from the k-mesh to the true extrema, and the spin–orbit shift", "each face has one terminating atom for each of its outer atoms, and the search favoured arrangements that keep that layer on it under the contact"], "electron_barrier_eV": 4.2, "hole_barrier_eV": 1.09, "hse06_band_gap_eV": 5.3, "interface_energy_J_per_m2": -5.5, "interface_energy_with_no_reservoir_J_per_m2": -5.5, "values_are": "means over the cells", "cells_without_a_result": 0, "barrier_standard_error_eV": 0.52, "barrier_standard_error_is": "from the 0.52 eV by which such a contact's cells usually scatter", "chemical_potentials_against_the_elements_eV": {"C": 0.0, "Mg": 0.0}, "cells": [{"contact_face": "(0001)", "contact_strains_percent": [4.7, 4.7], "area_angstrom2": 38.4, "formula": "C140Mg24O14", "electron_barrier_eV": 4.2, "hole_barrier_eV": 1.09, "interface_energy_J_per_m2": -5.5, "k_mesh": [6, 6, 1], "largest_force_eV_per_angstrom": 0.297, "relaxation_settled": true, "thickest_mixed_layer_angstrom": 0.0, "contact_atoms": 24, "contact_atoms_over_3.6_angstrom_from_the_semiconductors": 16, "structure_from_the_learned_potential": {"lattice_angstrom": [[-1.259, 6.541, 0.0], [-5.035, -4.361, 0.0], [0.497, -1.725, 36.996]], "species": ["Mg", "Mg", "Mg", "Mg", "Mg", "Mg", "Mg", "Mg", "O", "O", "O", "O", "O", "O", "O", "C", "C", "C", "C", "C", "C", "C", "C", "C", "C", "C", "C", "C", "C", "C", "C", "C", "C", "C", "C", "C", "C", "C", "C", "C", "C", "C", "C", "C", "C", "C", "C", "C", "C", "C", "C", "C", "C", "C", "C", "C", "C", "C", "C", "C", "C", "C", "C", "C", "C", "C", "C", "C", "C", "C", "C", "C", "C", "C", "C", "C", "C", "C", "C", "C", "C", "C", "C", "C", "C", "C", "C", "C", "C", "C", "C", "C", "C", "C", "C", "C", "C", "C", "C", "C", "C", "C", "C", "C", "C", "C", "C", "C", "C", "C", "C", "C", "C", "C", "C", "C", "C", "C", "C", "C", "C", "C", "C", "C", "C", "C", "C", "C", "C", "C", "C", "C", "C", "C", "C", "C", "C", "C", "C", "C", "C", "C", "C", "C", "C", "C", "C", "C", "C", "C", "C", "C", "C", "C", "C", "O", "O", "O", "O", "O", "O", "O", "Mg", "Mg", "Mg", "Mg", "Mg", "Mg", "Mg", "Mg", "Mg", "Mg", "Mg", "Mg", "Mg", "Mg", "Mg", "Mg"], "cartesian_positions_angstrom": [[-1.534, 4.472, -13.71], [-4.054, 2.33, -13.674], [-0.839, 1.261, -13.672], [-3.364, -0.866, -13.636], [-5.016, 0.071, -10.972], [-2.459, 1.713, -10.962], [-3.848, -2.448, -10.956], [-1.265, -0.803, -10.96], [-1.208, 0.758, -9.906], [-5.08, -1.482, -9.892], [-2.605, -1.471, -9.872], [-3.684, 0.736, -9.867], [-2.548, 3.103, -9.822], [-1.236, 5.1, -9.816], [-4.985, 2.721, -9.807], [-1.246, 0.74, -8.524], [-5.039, -1.463, -8.514], [-3.742, 0.727, -8.497], [-2.531, -1.46, -8.5], [-2.518, 2.962, -8.492], [-5.021, 2.865, -8.482], [-1.251, 5.094, -8.467], [-1.258, -0.719, -7.974], [-5.034, -2.909, -7.966], [-2.505, 1.47, -7.977], [-3.775, -0.732, -7.968], [-1.241, 3.642, -7.942], [-3.779, 3.641, -7.931], [-5.016, 1.437, -7.932], [-1.256, -0.72, -6.436], [-5.027, -2.911, -6.43], [-2.507, 1.458, -6.439], [-3.776, -0.724, -6.433], [-1.251, 3.637, -6.422], [-5.024, 1.45, -6.416], [-3.776, 3.639, -6.414], [-2.513, 0.002, -5.917], [-1.252, 6.54, -5.909], [-1.252, 2.181, -5.91], [-3.774, -2.175, -5.906], [-2.513, 4.368, -5.904], [-5.028, 0.0, -5.897], [-3.766, 2.181, -5.908], [-2.516, 0.004, -4.374], [-1.258, 2.179, -4.367], [-0.001, 0.003, -4.37], [-5.034, -0.004, -4.36], [-3.771, 2.18, -4.369], [-2.513, 4.363, -4.362], [-3.779, -2.179, -4.366], [-5.036, -1.456, -3.848], [-1.254, 5.093, -3.851], [-3.774, 0.726, -3.853], [-5.034, 2.906, -3.855], [-1.259, 0.725, -3.853], [-2.515, 2.906, -3.851], [-2.517, -1.449, -3.856], [-5.036, -1.454, -2.313], [-1.259, 5.088, -2.313], [-3.777, 0.727, -2.313], [-5.036, 2.907, -2.313], [-1.259, 0.727, -2.313], [-2.518, 2.907, -2.313], [-2.518, -1.454, -2.313], [-3.777, -0.727, -1.799], [-5.036, 1.454, -1.799], [-2.518, 1.454, -1.799], [-3.777, 3.634, -1.799], [-5.036, -2.907, -1.799], [-1.259, 3.634, -1.799], [-1.259, -0.727, -1.799], [-3.777, -0.727, -0.257], [-5.036, 1.454, -0.257], [-2.518, 1.454, -0.257], [-3.777, 3.634, -0.257], [-5.036, -2.907, -0.257], [-1.259, 3.634, -0.257], [-1.259, -0.727, -0.257], [-2.518, 0.0, 0.257], [-3.777, 2.18, 0.257], [-1.259, 2.18, 0.257], [-2.518, 4.361, 0.257], [-3.777, -2.18, 0.257], [-5.036, 0.0, 0.257], [-1.259, 6.541, 0.257], [-2.518, 0.0, 1.799], [-3.777, 2.18, 1.799], [-1.259, 2.18, 1.799], [-2.518, 4.361, 1.799], [-3.777, -2.18, 1.799], [-5.036, 0.0, 1.799], [-1.259, 6.541, 1.799], [-1.259, 0.727, 2.313], [-2.518, 2.907, 2.313], [-5.036, -1.454, 2.313], [-1.259, 5.088, 2.313], [-2.518, -1.454, 2.313], [-3.777, 0.727, 2.313], [-5.036, 2.907, 2.313], [-1.255, 0.735, 3.853], [-2.515, 2.907, 3.852], [-5.035, -1.449, 3.851], [-1.253, 5.087, 3.853], [-2.512, -1.451, 3.854], [-3.776, 0.732, 3.852], [-5.032, 2.909, 3.852], [-2.516, 1.455, 4.368], [-5.033, 1.457, 4.372], [-5.031, -2.9, 4.365], [-1.253, -0.722, 4.364], [-3.773, -0.724, 4.366], [-3.774, 3.634, 4.369], [-1.258, 3.634, 4.366], [-5.038, 1.452, 5.914], [-5.036, -2.906, 5.904], [-3.775, -0.723, 5.911], [-1.256, -0.726, 5.907], [-3.779, 3.631, 5.912], [-2.518, 1.452, 5.907], [-1.261, 3.631, 5.907], [-2.52, 4.36, 6.421], [-1.261, 6.546, 6.418], [-3.775, 2.175, 6.419], [-1.259, 2.177, 6.424], [-5.038, -0.003, 6.423], [-3.778, -2.178, 6.423], [-2.513, 0.001, 6.425], [-2.521, 4.357, 7.957], [0.001, 0.002, 7.951], [-3.78, 2.179, 7.955], [-3.781, -2.178, 7.963], [-1.255, 2.176, 7.964], [-5.039, 0.002, 7.961], [-2.516, -0.005, 7.969], [-1.268, 5.094, 8.469], [-5.038, 2.91, 8.477], [-1.253, 0.725, 8.484], [-5.038, -1.449, 8.486], [-2.516, 2.901, 8.469], [-3.775, 0.724, 8.484], [-2.52, -1.463, 8.488], [-1.267, 5.102, 9.982], [-5.043, 2.907, 9.995], [-2.507, 2.899, 9.984], [-5.042, -1.452, 10.021], [-1.252, 0.73, 10.016], [-3.768, 0.727, 10.025], [-2.524, -1.46, 10.028], [-5.037, 1.454, 10.515], [-3.766, 3.584, 10.543], [-1.272, 3.679, 10.541], [-1.278, -0.726, 10.548], [-2.49, 1.458, 10.55], [-5.026, -2.899, 10.561], [-3.791, -0.736, 10.571], [-1.301, 3.821, 11.868], [-3.751, 3.432, 11.874], [-5.046, 1.444, 11.867], [-1.344, -0.738, 11.919], [-2.42, 1.466, 11.923], [-4.984, -2.884, 11.942], [-3.824, -0.765, 11.958], [-1.182, 2.446, 13.008], [-2.57, -1.72, 13.012], [-3.763, 0.799, 13.01], [-1.272, 6.468, 13.02], [-1.664, 0.885, 15.68], [-2.218, 4.242, 15.713], [-4.184, -1.24, 15.715], [-4.743, 2.098, 15.753], [-4.144, 3.888, 18.257], [-1.628, 6.059, 18.25], [-3.526, 0.598, 18.248], [-1.014, 2.773, 18.243], [-4.158, -1.214, 20.787], [-1.642, 0.957, 20.779], [-4.775, 2.068, 20.793], [-2.263, 4.243, 20.788]]}, "structure_relaxed_in_r2scan": {"lattice_angstrom": [[-1.259, 6.541, 0.0], [-5.035, -4.361, 0.0], [0.561, -1.669, 37.033]], "species": ["Mg", "Mg", "Mg", "Mg", "Mg", "Mg", "Mg", "Mg", "O", "O", "O", "O", "O", "O", "O", "C", "C", "C", "C", "C", "C", "C", "C", "C", "C", "C", "C", "C", "C", "C", "C", "C", "C", "C", "C", "C", "C", "C", "C", "C", "C", "C", "C", "C", "C", "C", "C", "C", "C", "C", "C", "C", "C", "C", "C", "C", "C", "C", "C", "C", "C", "C", "C", "C", "C", "C", "C", "C", "C", "C", "C", "C", "C", "C", "C", "C", "C", "C", "C", "C", "C", "C", "C", "C", "C", "C", "C", "C", "C", "C", "C", "C", "C", "C", "C", "C", "C", "C", "C", "C", "C", "C", "C", "C", "C", "C", "C", "C", "C", "C", "C", "C", "C", "C", "C", "C", "C", "C", "C", "C", "C", "C", "C", "C", "C", "C", "C", "C", "C", "C", "C", "C", "C", "C", "C", "C", "C", "C", "C", "C", "C", "C", "C", "C", "C", "C", "C", "C", "C", "C", "C", "C", "C", "C", "C", "O", "O", "O", "O", "O", "O", "O", "Mg", "Mg", "Mg", "Mg", "Mg", "Mg", "Mg", "Mg", "Mg", "Mg", "Mg", "Mg", "Mg", "Mg", "Mg", "Mg"], "cartesian_positions_angstrom": [[-1.57, 4.414, -13.768], [-4.102, 2.266, -13.74], [-0.887, 1.179, -13.746], [-3.405, -0.933, -13.724], [-5.024, 0.081, -11.015], [-2.47, 1.717, -11.01], [-3.878, -2.453, -11.012], [-1.287, -0.822, -11.013], [-1.231, 0.743, -9.912], [-5.096, -1.476, -9.896], [-2.617, -1.492, -9.879], [-3.704, 0.742, -9.871], [-2.544, 3.078, -9.82], [-1.256, 5.094, -9.829], [-5.007, 2.741, -9.818], [-1.255, 0.722, -8.536], [-5.047, -1.466, -8.528], [-3.758, 0.727, -8.513], [-2.543, -1.471, -8.518], [-2.529, 2.934, -8.504], [-5.038, 2.857, -8.5], [-1.265, 5.08, -8.484], [-1.273, -0.73, -7.976], [-5.046, -2.907, -7.976], [-2.517, 1.462, -7.971], [-3.79, -0.724, -7.972], [-1.259, 3.637, -7.944], [-3.794, 3.636, -7.942], [-5.036, 1.436, -7.937], [-1.273, -0.728, -6.432], [-5.043, -2.909, -6.433], [-2.519, 1.455, -6.43], [-3.789, -0.729, -6.432], [-1.261, 3.628, -6.418], [-5.039, 1.446, -6.416], [-3.787, 3.634, -6.422], [-2.527, 0.0, -5.912], [-1.271, 6.54, -5.913], [-1.265, 2.176, -5.905], [-3.785, -2.182, -5.908], [-2.525, 4.361, -5.908], [-5.04, -0.002, -5.898], [-3.78, 2.181, -5.904], [-2.516, 0.0, -4.371], [-1.259, 2.179, -4.366], [-0.002, -0.0, -4.373], [-5.035, 0.001, -4.365], [-3.777, 2.177, -4.367], [-2.521, 4.363, -4.369], [-3.778, -2.179, -4.368], [-5.034, -1.452, -3.852], [-1.261, 5.088, -3.855], [-3.773, 0.725, -3.854], [-5.036, 2.907, -3.858], [-1.258, 0.725, -3.853], [-2.52, 2.907, -3.856], [-2.519, -1.452, -3.856], [-5.036, -1.454, -2.313], [-1.259, 5.088, -2.313], [-3.777, 0.727, -2.313], [-5.036, 2.907, -2.313], [-1.259, 0.727, -2.313], [-2.518, 2.907, -2.313], [-2.518, -1.454, -2.313], [-3.777, -0.727, -1.799], [-5.036, 1.454, -1.799], [-2.518, 1.454, -1.799], [-3.777, 3.634, -1.799], [-5.036, -2.907, -1.799], [-1.259, 3.634, -1.799], [-1.259, -0.727, -1.799], [-3.777, -0.727, -0.257], [-5.036, 1.454, -0.257], [-2.518, 1.454, -0.257], [-3.777, 3.634, -0.257], [-5.036, -2.907, -0.257], [-1.259, 3.634, -0.257], [-1.259, -0.727, -0.257], [-2.518, 0.0, 0.257], [-3.777, 2.18, 0.257], [-1.259, 2.18, 0.257], [-2.518, 4.361, 0.257], [-3.777, -2.18, 0.257], [-5.036, 0.0, 0.257], [-1.259, 6.541, 0.257], [-2.518, 0.0, 1.799], [-3.777, 2.18, 1.799], [-1.259, 2.18, 1.799], [-2.518, 4.361, 1.799], [-3.777, -2.18, 1.799], [-5.036, 0.0, 1.799], [-1.259, 6.541, 1.799], [-1.259, 0.727, 2.313], [-2.518, 2.907, 2.313], [-5.036, -1.454, 2.313], [-1.259, 5.088, 2.313], [-2.518, -1.454, 2.313], [-3.777, 0.727, 2.313], [-5.036, 2.907, 2.313], [-1.258, 0.725, 3.854], [-2.514, 2.906, 3.854], [-5.033, -1.452, 3.856], [-1.257, 5.087, 3.856], [-2.517, -1.455, 3.854], [-3.775, 0.727, 3.854], [-5.031, 2.91, 3.856], [-2.515, 1.453, 4.366], [-5.032, 1.454, 4.367], [-5.034, -2.908, 4.365], [-1.258, -0.728, 4.365], [-3.773, -0.726, 4.367], [-3.77, 3.634, 4.368], [-1.258, 3.633, 4.369], [-5.034, 1.457, 5.909], [-5.033, -2.903, 5.906], [-3.773, -0.725, 5.909], [-1.256, -0.726, 5.906], [-3.772, 3.634, 5.908], [-2.514, 1.455, 5.908], [-1.256, 3.639, 5.91], [-2.517, 4.362, 6.421], [-1.257, 6.546, 6.418], [-3.773, 2.181, 6.421], [-1.255, 2.184, 6.419], [-5.03, 0.003, 6.424], [-3.771, -2.179, 6.422], [-2.513, 0.001, 6.426], [-2.516, 4.364, 7.959], [-0.001, 0.004, 7.951], [-3.777, 2.18, 7.96], [-3.778, -2.183, 7.964], [-1.259, 2.185, 7.959], [-5.033, 0.003, 7.967], [-2.516, 0.006, 7.97], [-1.261, 5.1, 8.472], [-5.039, 2.905, 8.479], [-1.25, 0.733, 8.482], [-5.036, -1.451, 8.488], [-2.516, 2.909, 8.473], [-3.772, 0.73, 8.491], [-2.519, -1.452, 8.481], [-1.26, 5.103, 9.991], [-5.044, 2.899, 10.002], [-2.514, 2.904, 9.993], [-5.033, -1.45, 10.03], [-1.254, 0.729, 10.023], [-3.774, 0.729, 10.034], [-2.53, -1.46, 10.025], [-5.036, 1.46, 10.544], [-3.776, 3.608, 10.557], [-1.27, 3.682, 10.555], [-1.284, -0.725, 10.561], [-2.502, 1.47, 10.57], [-5.03, -2.893, 10.58], [-3.79, -0.72, 10.593], [-1.294, 3.796, 11.874], [-3.756, 3.466, 11.873], [-5.046, 1.446, 11.887], [-1.339, -0.744, 11.922], [-2.429, 1.489, 11.932], [-4.986, -2.889, 11.949], [-3.811, -0.741, 11.969], [-1.168, 2.449, 13.067], [-2.572, -1.717, 13.065], [-3.756, 0.821, 13.071], [-1.28, 6.458, 13.069], [-1.642, 0.93, 15.78], [-2.203, 4.272, 15.795], [-4.16, -1.182, 15.801], [-4.735, 2.124, 15.823], [-4.131, 3.893, 18.272], [-1.613, 6.063, 18.276], [-3.515, 0.609, 18.277], [-0.994, 2.786, 18.265], [-4.137, -1.2, 20.812], [-1.619, 0.97, 20.815], [-4.756, 2.077, 20.822], [-2.236, 4.253, 20.811]]}}], "run_times": ["structure search with the learned potential PET-MAD (178 atoms): 1,571 s on 16 vCPUs (AMD EPYC).", "r²SCAN relaxation in our DFT code (178 atoms): 120 s on 16 vCPUs (AMD EPYC).", "r²SCAN single point in our DFT code (178 atoms): 576 s on 16 vCPUs (AMD EPYC)."]}